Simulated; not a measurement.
{"formula": "NpGeI6", "space_group": "C2/m", "property": "refractive index and optical absorption", "method": {"name": "r²SCAN+rVV10 by independent particles, moved to HSE06's gap, without excitons, local fields, phonons or spin–orbit coupling", "program": "dft", "known_error": "We have no test on magnets, and in our tests on 54 other crystals with direct gaps over 1.2 eV, it missed the refractive index measured below the gap by 3% on average."}, "notes": ["In a magnet one shift for all transitions is crude, and those within an ion's own shell, which colour many such crystals, are missing. Local fields would lower the index and the absorption most for light polarised perpendicular to its layers. In our tests on four layered semiconductors, that index less the one within the layers was 0.2 to 0.6 too high, so a large birefringence may be half the real one, and a small one many times too small or of the wrong sign. With Np, spin–orbit coupling could lower the edge by anything from almost nothing to about 1.2 eV, and no value from this spectrum is corrected for that. If p, d or f levels of Np and I form a band edge, spin–orbit coupling mixes them, which can brighten a weak or forbidden transition, though not one that parity forbids, and can shrink the spread between polarisations. r²SCAN+rVV10 misplaces the f levels of Np, so the transitions from or to them are unreliable.", "Spin–orbit coupling, which is left out, splits a partly filled f shell, and may change the gap and this spectrum markedly.", "The onsets share the error of HSE06's gap. We have no test on such magnets, and in our tests on four magnetic dioxides of actinides HSE06 missed the measured gap by 0.3 eV on average.", "The remaining notes are on the crystal's structure and ground state.", "A partly filled 5f shell has several states in r²SCAN, and a calculation can end in one that is up to 0.1 eV per atom above the lowest, with another gap and another ranking of the magnetic orders.", "The ground state's moments on neptunium are the spins alone, without the orbital moments that spin–orbit coupling brings. The real moments on neptunium, and their order, may be quite different, or they may vanish.", "r²SCAN puts the filled 5f levels of neptunium too high and the empty ones too low, so the real gap may be much wider than r²SCAN's, as it was by 1.5 to 2 eV in our tests of three dioxides.", "r²SCAN+rVV10 can choose the wrong magnetic order, or give one to a crystal that really has none."], "caution": "The crystal's structure or ground state is in some doubt; see the notes after the results.", "values": {"refractive_index_at_long_wavelengths": 2.48, "electronic_permittivity": 6.17, "refractive_index_at_589_nm": 2.86, "refractive_index_at_589_nm_by_polarisation": {"along b": 2.64, "nearly perpendicular to the bc plane": 2.92, "at 4° from c": 3.02}, "birefringence_at_long_wavelengths": 0.262, "birefringence_at_589_nm": 0.375, "abbe_number": null, "onset_of_direct_absorption_at_1_per_μm_eV": 1.58, "onset_above_band_gap_eV": 0.16, "onset_of_direct_absorption_at_10_per_μm_eV": 2.07, "direct_absorption_at_589_nm_per_μm": 12, "efficiency_of_an_ideal_solar_cell_0.5_μm_thick_by_direct_absorption_percent": 26.3}, "structure": {"cell": {"a": 7.353, "b": 12.638, "c": 7.348, "beta": 108.21}, "sites": [["Np", "2a", 0, 0, 0], ["Ge", "2d", 0, 0.5, 0.5], ["I", "4i", 0.2504, 0, 0.7515], ["I", "8j", 0.2511, 0.164, 0.2523]], "relaxed_in": "r²SCAN+rVV10", "starting_structure": "a calculated one from the Alexandria database"}, "ground_state": {"method": "r²SCAN+rVV10", "program": "dft", "energy_above_hull_meV_per_atom": 66, "magnetic_order": "antiferromagnetic"}, "notes_on_the_results": {"notes": ["Every transition is moved up by 0.68 eV, which makes the least direct gap 1.57 eV, as in HSE06. The band gap in HSE06 is 1.42 eV, and without phonons nothing is absorbed between the two.", "The transition across r²SCAN+rVV10's least direct gap is weak: its Kane energy 2|p|²/m is 0.06 eV, as a mean over polarisations. The first transition at that point whose mean Kane energy is 1 eV or more lies 2.14 eV higher.", "Some polarisation reaches 1 per μm at 1.57 eV, and at 1.80 eV all of them do, a spread of 0.22 eV. The first polarisation lies at 32° from c and the last along b, 90° apart.", "Up to 9 eV, the mean ε₂, smoothed by 0.1 eV, has peaks of 2.7 at 2.2 eV, 6.5 at 3.9 eV, 9.4 at 4.9 eV and 5.4 at 8.2 eV.", "Light of 589 nm lies above the direct gap, so the index there is the real part of a complex one, which we haven't tested and which can change fast with the wavelength. The mean index doesn't rise from 656 nm to 486, where it is 2.77 and 2.53, so it has no Abbe number.", "Sunlight (AM1.5G) offers 32.2 mA/cm² above the band gap of 1.42 eV, of which a film 500 nm thick on a mirror, with no reflection at its front, absorbs 25.7 by direct transitions. With only the radiative loss of a perfect absorber with that gap, a film's efficiency would be 26.3%.", "The remaining notes are on the crystal's structure and ground state.", "The ground state's band edges weren't searched for again with spin–orbit coupling, so its gap with that may be too wide."]}, "run_times": {"this_property": ["HSE06 single point with band energies, 2 runs (16 atoms, 12 k-points, bands at 6 k-points, spin-polarised): 5.5 to 15 min each on 32 vCPUs.", "PBEsol+U single point, 2 runs (16 atoms, 4 k-points, spin-polarised): 24 s to 5.0 min each on 4 vCPUs (Intel Xeon).", "PBEsol+U search for the lowest filling of the orbitals (16 atoms, 4 k-points, spin-polarised, light settings): 10 min on 4 vCPUs (Intel Xeon).", "r²SCAN+rVV10 single point with independent-particle optics, 2 runs (16 atoms, 75 k-points, spin-polarised): 2.5 min (1 k-point for the optics, 53 empty bands) and 46 min (132 empty bands, k·p interpolation between the k-points) on 16 vCPUs (Intel Xeon).", "Together these used 25 vCPU-hours."]}}